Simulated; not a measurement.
{"step": "CH3CH2CH3* → CH3CHCH3* + H*", "face": "η₂-CuAl(001)", "about": "Part of a network of reactions for the thermal atomic layer deposition of CuAl on itself. The slab was cut from the crystal at rev-vdW-DF2's lattice (a = 12.064, b = 4.085, c = 6.914 Å), and is 11.3 Å thick, with its lowest 70% of atoms held and Al and Cu outermost. That cell is monoclinic, with β = 124.9°. In rev-vdW-DF2 it had the lowest surface energy of 43 endings of 6 low-index faces that aren't polar, each in its smallest cell, at chemical potentials midway between those of the film's equilibria with its two neighbouring solids. In rev-vdW-DF2's tests of this slab with Cl, CO and an adatom, a finer k-mesh than the energies' moved an energy of adsorption by up to 0.02 eV (1.6%), a wider cell (where the site was the same) by 0.01 eV (1.1%), and more held layers by 0.05 eV (3.6%), where the percentages are of those energies' mean size. The film is taken to be this form of the crystal, though it may grow in another, or be amorphous.", "method": "Plane-wave PAW DFT in our DFT code. rev-vdW-DF2 made the structures and vibrations, from starts that learned potentials proposed, and r²SCAN+rVV10, optB88-vdW and RPBE are single points on those structures. optB88-vdW is close kin to rev-vdW-DF2, so their agreement shows little, and RPBE has no dispersion, so it binds large fragments too weakly. A star marks what is adsorbed. Each fragment is alone in its cell on a clean face, where a film that grows is crowded and rough. Energies are electronic, with no zero-point energy unless they say so. The slab is Al60Cu55, with its lowest 80 atoms held, in a cell of 1.23 nm² by 30 Å, with a dipole correction. Its k-mesh is 2×2 shifted for structures and 3×3 shifted for energies, which are extrapolated from a Gaussian smearing of 0.2 eV. Each energy had a search for lower electronic states. rev-vdW-DF2's also tested for a magnet, and the other methods have spin only where it found one. Wavenumbers are with the slab held still, so by the reduced mass the stretch of a bond to one of its atoms is too low, by up to about half where that atom is much the lighter. Reactants and products are each at their lowest found, and apart, from runs that aren't among those timed here. Free molecules and solids were relaxed in rev-vdW-DF2 too, in cells and meshes of their own, and each method has one cutoff for them and the slab. Atoms count as bonded within 1.22 times the sum of their covalent radii plus 0.1 Å, and hollows of different stacking aren't told apart.", "search": "The learned potential PET-MAD began 18 scans and 40 guesses with the bonds half made, and refined the lowest, which it also tried at 24 other places. Another learned potential climbed from 32 copies of the lowest tops. DFT tried 4 of the lowest paths, and a lower one may exist. Moves between sites and conformers are taken to be faster than the step. One calculator jumped between all these structures, which is the likely cause of any warning on its trajectory's energy.", "known_errors": ["Against 15 barriers of small molecules on Ru, Rh, Ir and NiAl, derived from measurements (three are those of functionals that match molecular beams, one of them RPBE), the mean absolute error was 0.41 eV (46% of the mean size) in rev-vdW-DF2, 0.50 (55%) in r²SCAN+rVV10, 0.35 (39%) in optB88-vdW and 0.16 (18%) in RPBE. On average rev-vdW-DF2 put the 7 from the gas 0.56 eV (77%) too low, the 5 splittings on the surface 0.29 eV (31%) too low and the 3 recombinations 0.28 eV (22%) too high. In rev-vdW-DF2, 29 differences between them of over 0.2 eV (0.87 on average) were 58% off, and 86% had the right sign. So rev-vdW-DF2 missed our pass mark (0.2 eV and 25%, with differences under 50% off and 85% right in sign). RPBE met it. Trends between faces are barely tested. No measured case had a halogen, a precursor or a large ligand, or was on Mo or a silicide.", "A random 162 steps were searched again on PET-MAD alone, about three times as hard and from another seed. In rev-vdW-DF2 its top was over 0.1 eV lower (about 14% of a typical barrier) in 24, and that much higher in 11. Only 10 of the lower ones were converged saddles that lead to the products, and those were at most 0.5 eV lower.", "As a test of the program alone, VASP made r²SCAN+rVV10 single points on the same structures for 1099 steps of smaller fragments without spin. Its barriers differed from our DFT code's by a mean 0.004 eV (0.6% of their mean size), and by at most 0.03."], "outcome": "The top is a saddle that was converged on DFT's forces, with a negative curvature along its mode. DFT relaxations from its two sides gave the structures before and after it. Those could stop at 0.05 eV/Å, so either may be a shelf and no true minimum.", "top_above_the_reactants_eV": {"rev-vdW-DF2": 1.29, "r²SCAN+rVV10": 1.37, "optB88-vdW": 1.33, "RPBE": 1.56, "range": "0.27 eV, 19% of their mean size (0.08 eV without RPBE)"}, "top_above_the_free_molecule_eV": {"rev-vdW-DF2": 0.99, "r²SCAN+rVV10": 1.04, "optB88-vdW": 0.96, "RPBE": 1.72, "range": "0.76 eV, 65% of their mean size (0.08 eV without RPBE)", "signs": "agree"}, "reaction_energy_eV": {"rev-vdW-DF2": -0.03, "r²SCAN+rVV10": 0.06, "optB88-vdW": -0.12, "RPBE": 0.24, "range": "0.36 eV, 320% of their mean size (0.18 eV without RPBE)", "signs": "differ"}, "rates": {"about": "By transition-state theory, at kT/h over the highest in free energy of the top and the two sides, with no tunnelling, diffusion or count of equivalent paths. Where two fragments meet, a constant is per site, and is to be multiplied by both coverages. The adsorbate's atoms vibrate harmonically on a rigid slab, with imaginary modes and those under 50 cm⁻¹ raised to that, which understates the entropy of what is loosely bound.", "°C": [200, 300, 400], "forward": {"rev-vdW-DF2_zero_point_change_to_the_top_eV": -0.18, "rev-vdW-DF2_prefactor_over_the_top_at_300_°C_per_s": "3.3e+11", "log10_rate_constant_per_s": {"rev-vdW-DF2": [-0.4, 1.7, 3.2], "r²SCAN+rVV10": [-1.2, 1.1, 2.7], "optB88-vdW": [-0.8, 1.4, 2.9], "RPBE": [-3.2, -0.6, 1.2], "range": [2.8, 2.3, 2.0], "range_without_RPBE": [0.8, 0.6, 0.5]}}, "backward": {"rev-vdW-DF2_zero_point_change_to_the_top_eV": -0.03, "rev-vdW-DF2_prefactor_over_the_top_at_300_°C_per_s": "8.7e+12", "log10_rate_constant_per_s": {"rev-vdW-DF2": [-0.9, 1.5, 3.3], "r²SCAN+rVV10": [-0.7, 1.7, 3.4], "optB88-vdW": [-2.3, 0.4, 2.3], "RPBE": [-0.9, 1.6, 3.3], "range": [1.6, 1.3, 1.1], "range_without_RPBE": [1.6, 1.3, 1.1]}}, "from_the_gas": {"about": "Of an ideal gas that is trapped at every collision, and then either leaves or takes this step, on 15 sites a nm².", "collisions_per_site_and_s_at_10_Pa": [12000.0, 11000.0, 10000.0], "log10_chance_per_collision": {"rev-vdW-DF2": [-12.5, -10.7, -9.5], "r²SCAN+rVV10": [-13.0, -11.2, -9.9], "optB88-vdW": [-12.1, -10.5, -9.3], "RPBE": [-20.2, -17.1, -15.0], "range": [8.1, 6.6, 5.7], "range_without_RPBE": [0.9, 0.7, 0.6]}}}, "in_rev-vdW-DF2": {"apart": {"CH3CH2CH3*": "no bond to the slab", "CH3CHCH3*": "C to 1 Al", "H*": "H to 1 Al"}, "along_the_path": {"before": {"eV_against_the_top_on_the_structures_mesh": -1.25, "parting_C5–H7_Å": 1.12, "bonded": "no bond to the slab"}, "top": {"eV_against_the_top_on_the_structures_mesh": 0.0, "parting_C5–H7_Å": 1.62, "bonded": "C to 1 Al; H to 1 Al and 1 Cu"}, "after": {"eV_against_the_top_on_the_structures_mesh": -0.8, "parting_C5–H7_Å": 2.68, "bonded": "C to 1 Al; H to 1 Al and 1 Cu"}}, "at_the_top": {"bonds_to_the_slab_Å": {"C5–Al(s)": [2.24], "H7–Al(s)": [1.74], "H7–Cu(s)": [1.8]}, "own_bonds_Å": {"C1–C5": 1.52, "C5–C8": 1.52}, "bader_charge_e": -0.61, "bader_charges_e": {"C1": 0.03, "C5": -0.36, "C8": 0.02}, "work_function_eV": {"clean": 4.09, "with_it": 3.93}, "d_band_centre_of_the_bonded_atoms_when_clean_eV": -3.45, "largest_move_of_a_slab_atom_Å": 0.36, "wavenumbers_cm-1": "1082i 67 73 82 174 182 203 207 377 409 712 849 889 897 942 1086 1090 1155 1259 1344 1364 1410 1423 1430 1435 1448 2844 2889 2905 2949 2956 2974 2984", "structure_Å": "C1 0.00 0.00 2.93; H2 0.02 -0.89 2.27; H3 -0.43 -0.31 3.90; H4 1.05 0.30 3.10; C5 -0.80 1.14 2.32; H6 -1.84 0.79 2.14; H7 0.42 1.50 1.31; C8 -0.81 2.40 3.17; H9 -1.51 3.15 2.79; H10 0.19 2.86 3.20; H11 -1.09 2.17 4.21; Al(s) -0.86 1.59 0.13; Cu(s) 1.65 1.83 0.04"}}, "notes": ["In RPBE the reactant lies above the free molecule at this structure, so that method's rates here mean little.", "No barrier was sought between the gas and its adsorbed state."], "run_times": ["a search for a fragment's poses with the learned potential PET-MAD (126 atoms): 1,326 s on 16 vCPUs (Intel Xeon).", "a search for a step's saddles with the learned potential PET-MAD (126 atoms): 1,966 s on 16 vCPUs (AMD EPYC).", "rev-vdW-DF2 search for a saddle and its ends in our DFT code, with the learned potential PET-MAD choosing the steps, 2 runs (126 atoms): 1,250 to 1,469 s each on 16 vCPUs (AMD EPYC, Intel Xeon).", "rev-vdW-DF2 relaxation of a slab in our DFT code (115 atoms): 109 s on 16 vCPUs (Intel Xeon).", "rev-vdW-DF2 single point on a slab in our DFT code, with a search for lower electronic states, 3 runs (115 to 126 atoms): 36 to 521 s each on 16 vCPUs (AMD EPYC).", "r²SCAN+rVV10 single point on a slab in our DFT code, with a search for lower electronic states, 2 runs (115 to 126 atoms): 228 to 303 s each on 16 vCPUs (AMD EPYC).", "optB88-vdW single point on a slab in our DFT code, with a search for lower electronic states, 2 runs (115 to 126 atoms): 75 to 135 s each on 16 vCPUs (AMD EPYC, Intel Xeon).", "RPBE single point on a slab in our DFT code, with a search for lower electronic states, 2 runs (115 to 126 atoms): 60 to 85 s each on 16 vCPUs (AMD EPYC).", "searches for saddles and their ends with a learned potential, and not DFT (126 atoms): 16 s on one shared H100.", "rev-vdW-DF2 force constants of an adsorbate by finite differences in our DFT code, 2 runs (126 atoms): 763 to 859 s each on 16 vCPUs (AMD EPYC)."]}